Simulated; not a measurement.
{"step": "PtF6* → PtF5* + F*", "covered_by": "F*, 8 in the cell, or 5.1 a nm²", "face": "PtSi(011)", "about": "Part of a network of reactions for the thermal atomic layer deposition of PtSi on itself. The slab was cut from the crystal at rev-vdW-DF2's lattice (a = 5.657, b = 3.626, c = 5.967 Å), and is 8.2 Å thick, with its lowest 50% of atoms held and Si outermost. In rev-vdW-DF2 it had the lowest surface energy of 37 endings of 9 low-index faces that aren't polar, each in its smallest cell, at chemical potentials midway between those of the film's equilibria with its two neighbouring solids. In rev-vdW-DF2's tests of this slab with Cl, CO and an adatom, a finer k-mesh than the energies' moved an energy of adsorption by up to 0.02 eV (1.4%), and more held layers by 0.11 eV (9.7%), where the percentages are of those energies' mean size.", "method": "Plane-wave PAW DFT in our DFT code. rev-vdW-DF2 made the structures and vibrations, from starts that learned potentials proposed, and r²SCAN+rVV10, optB88-vdW and RPBE are single points on those structures. optB88-vdW is close kin to rev-vdW-DF2, so their agreement shows little. RPBE has no dispersion, so it binds large fragments too weakly, to the slab and to each other. A star marks what is adsorbed. Energies are electronic, with no zero-point energy unless they say so. PET-MAD ran with D3 dispersion. The slab is Pt48Si48, with its lowest 48 atoms held, in a cell of 1.58 nm² by 25 Å, with a dipole correction. Its k-mesh is 2×2 shifted for structures and 2×2 shifted for energies, which are extrapolated from a Gaussian smearing of 0.2 eV. Each energy had a search for lower electronic states. rev-vdW-DF2's also tested for a magnet, and the other methods have spin only where it found one. In a bond or a structure the slab's atoms are marked (s) and the layer's (l), and z is from the slab's highest atom under the layer alone. Atoms count as bonded within 1.22 times the sum of their covalent radii plus 0.1 Å, and hollows of different stacking aren't told apart. Wavenumbers are with the slab held still, so by the reduced mass the stretch of a bond to one of its atoms is too low, by up to about half where that atom is much the lighter. The layer is held still too, so the stretch of a heavy atom's bond to one of its light atoms can be several times too low. The layer's copies are spectators, and whatever the equation names is added to them. Every structure has that same count, which stay whole on the slab but are arranged anew, and its energy is taken against the layer alone, as its own search arranged it, which needn't be the lowest way. What is added can squeeze the spectators into the rest of a small cell, which can cost more than on a wide face at this coverage. Only a metal atom that is added, bare or in a complex, may bond to spectators, and not if one of its ligands is their like. Any other bond to one counts as another species, and so as another step. Whether such a layer would form, or last at a process's temperature, isn't tested here. Each reactant and product is at its lowest found, in a cell of its own with the whole layer. But PtF6* was sought by landing the free molecule, so a lower form may lie behind a barrier. A path may pass through such a form, and the values still count from the given one.", "the_layer_alone_in_rev-vdW-DF2": {"copies_by_their_bonds": {"F to 1 Si": 8}}, "search": "The learned potential PET-MAD began 18 scans and 40 guesses with the bonds half made, tried tops in 112 further arrangements of the spectators, and refined the lowest. DFT tried 2 of its lowest paths, and a lower one may exist. Moves between sites, of the spectators too, are taken to be faster than the step.", "known_errors": ["Against 15 barriers of small molecules on Ru, Rh, Ir and NiAl, derived from measurements (three are those of functionals that match molecular beams, one of them RPBE), the mean absolute error was 0.41 eV (46% of the mean size) in rev-vdW-DF2, 0.50 (55%) in r²SCAN+rVV10, 0.35 (39%) in optB88-vdW and 0.16 (18%) in RPBE. On average rev-vdW-DF2 put the 7 from the gas 0.56 eV (77%) too low, the 5 splittings on the surface 0.29 eV (31%) too low and the 3 recombinations 0.28 eV (22%) too high. In rev-vdW-DF2, 29 differences between them of over 0.2 eV (0.87 on average) were 58% off, and 86% had the right sign. So rev-vdW-DF2 missed our pass mark (0.2 eV and 25%, with differences under 50% off and 85% right in sign). RPBE met it. Trends between faces are barely tested. No measured case had a halogen, a precursor or a large ligand, or was on Mo or a silicide.", "In all 26 whole reactions that were checked against tabulated enthalpies (of metal halides, carbonyls and RuO₄), all four methods put the way from the gaseous precursor to the film too far uphill, by a mean 1.6 to 1.9 eV a molecule (47% to 57% of the mean size). Their spread doesn't show this error, and how it's shared among the steps is unknown.", "That check is of clean faces. Among spectators only two values were checked, water's binding among O on Ru and CO's barrier to burning among O on Rh (with 0.44 of a layer, against the measured 0.5), and the mean absolute error was 0.18 eV (20% of the mean size) in rev-vdW-DF2, 0.33 (37%) in r²SCAN+rVV10, 0.18 (21%) in optB88-vdW and 0.27 (30%) in RPBE. These are too few for a pass.", "A lower arrangement may exist. A fragment that is no step's reactant has seldom had such a start.", "Of 161 random states and tops on covered faces, a search twice as long from another seed found one lower by over 0.1 eV for 29 (18%), by 1.12 eV at most, and only a higher one for 25. It found one for 1 of the 2 that had none.", "In 14 random cases with no spin in the narrower cells, VASP's r²SCAN+rVV10 gave the saddles' heights over their two ends within 0.008 eV of this program's on average (1.0% of their mean size), and 0.04 eV at worst."], "outcome": "The top is a saddle that was converged on DFT's forces, with a negative curvature along its mode. DFT relaxations from its two sides gave the structures before and after it. Those could stop at 0.05 eV/Å, so either may be a shelf and no true minimum.", "top_above_the_reactants_eV": {"covered": {"r²SCAN+rVV10": 0.62, "optB88-vdW": 0.39, "RPBE": 0.35}, "clean": {"rev-vdW-DF2": 0.02, "r²SCAN+rVV10": 0.06, "optB88-vdW": 0.01, "RPBE": -0.01}}, "top_above_the_free_molecule_eV": {"covered": {"rev-vdW-DF2": -3.54, "r²SCAN+rVV10": -4.14, "optB88-vdW": -3.97, "RPBE": -2.32, "range": "1.82 eV, 52% of their mean size (0.60 eV without RPBE)", "signs": "agree"}, "clean": {"rev-vdW-DF2": -6.39, "r²SCAN+rVV10": -7.18, "optB88-vdW": -6.61, "RPBE": -5.54}}, "rise_of_the_top_from_the_clean_face_eV": {"rev-vdW-DF2": 2.85, "r²SCAN+rVV10": 3.04, "optB88-vdW": 2.64, "RPBE": 3.23, "range": "0.59 eV, 20% of their mean size (0.40 eV without RPBE)", "signs": "agree"}, "rates": {"about": "By transition-state theory, at kT/h over the highest in free energy of the top and the two sides, with no tunnelling, diffusion or count of equivalent paths. Where two fragments meet, a constant is per site, and is to be multiplied by both coverages. The adsorbate's atoms vibrate harmonically on a rigid slab, with imaginary modes and those under 50 cm⁻¹ raised to that, which understates the entropy of what is loosely bound. They leave out the layer's own vibrations and the entropy of its arrangements. The products apart have no energy here, so no rise to them is counted.", "°C": [200, 300, 400], "forward": {"rev-vdW-DF2_zero_point_change_to_the_top_eV": -0.04, "rev-vdW-DF2_prefactor_over_the_top_at_300_°C_per_s": "1.2e+13", "log10_rate_constant_per_s": {"rev-vdW-DF2": [8.4, 9.3, 9.9], "r²SCAN+rVV10": [6.8, 7.9, 8.7], "optB88-vdW": [9.2, 9.9, 10.4], "RPBE": [9.7, 10.3, 10.7], "range": [2.9, 2.4, 2.0], "range_without_RPBE": [2.4, 2.0, 1.7]}}, "from_the_gas": {"about": "Of an ideal gas that is trapped at every collision, and then either leaves or takes this step, on 15 sites a nm². It assumes a free way to where the path begins, which may be a ready hole in the layer, so the real chance may be orders of magnitude lower.", "collisions_per_site_and_s_at_10_Pa": [4600.0, 4200.0, 3900.0], "log10_chance_per_collision_if_the_way_in_is_free": {"rev-vdW-DF2": [0.0, 0.0, 0.0], "r²SCAN+rVV10": [0.0, 0.0, 0.0], "optB88-vdW": [0.0, 0.0, 0.0], "RPBE": [0.0, 0.0, 0.0], "range": [0.0, 0.0, 0.0], "range_without_RPBE": [0.0, 0.0, 0.0]}}}, "in_rev-vdW-DF2": {"apart": {"PtF6*": "F to 1 Si (×2)", "F*": "F to 1 Si"}, "along_the_path": {"before": {"eV_against_the_top_on_the_structures_mesh": -0.03, "parting_Pt1–F2_Å": 2.21, "bonded": "F to 1 Si (×2)"}, "top": {"eV_against_the_top_on_the_structures_mesh": 0.0, "parting_Pt1–F2_Å": 2.5, "bonded": "F to 1 Si (×2); F to 1 Pt"}, "after": {"eV_against_the_top_on_the_structures_mesh": -1.67, "parting_Pt1–F2_Å": 3.09, "bonded": "F to 1 Si (×2); F to 1 Pt"}}, "at_the_top": {"bonds_to_the_slab_Å": {"F2–Si(s)": [1.66], "F4–Pt(s)": [2.35], "F5–Si(s)": [1.67]}, "own_bonds_Å": {"Pt1–F3": 1.89, "Pt1–F4": 2.02, "Pt1–F5": 2.18, "Pt1–F6": 1.91, "Pt1–F7": 1.91}, "bader_charge_e": -1.92, "bader_charges_e": {"Pt1": 1.72, "F2": -0.84, "F3": -0.46, "F4": -0.61, "F5": -0.79, "F6": -0.43, "F7": -0.51}, "work_function_eV": {"the_layer_alone": 6.17, "with_it": 7.04}, "wavenumbers_cm-1": "36i 41 51 71 90 103 120 160 168 183 201 208 234 268 293 459 506 522 564 601 614", "to_the_nearest_spectators_Å": ["F2–F(l) 2.53", "F4–F(l) 2.83", "F4–F(l) 3.34"], "structure_Å": "Pt1 0.00 0.00 2.41; F2 2.06 0.84 1.27; F3 0.16 1.76 3.08; F4 -1.61 0.60 1.34; F5 -0.11 -1.99 1.52; F6 -1.35 -0.77 3.51; F7 1.48 -0.66 3.41; Si(s) 3.26 0.09 0.42; Pt(s) -2.30 1.13 -0.84; Si(s) 0.25 -2.14 -0.11; F(l) 4.21 -0.44 1.58; F(l) -1.94 3.40 1.61; F(l) -4.93 0.90 1.53"}}, "notes": ["Past the top further bonds part, to give PtF4* + 2 F*, so the path doesn't end at the equation's products."], "doubts": ["The barrier to getting through the layer from the gas has no estimate here, and may be what limits this step.", "Some of these results are doubtful; see the notes after them."], "notes_on_the_results": {"doubts": ["PtF6*, with the layer, moves an atom of the slab by about 1.32 Å, so it doesn't simply lie on the face as that was cut.", "In rev-vdW-DF2 2 of 5 starts of PtF6* didn't stay as they were. The lowest of those became PtF2* + 4 F*, 5.72 eV below the given state, which may be short-lived.", "In rev-vdW-DF2 1 of 4 starts of PtF6* on the clean face didn't stay as they were. The lowest of those became Pt* + 6 F*, 9.68 eV below the given state, which may be short-lived.", "On PET-MAD 42 of 112 starts of PtF6* on the clean face broke up, so it may split as it lands. Its state is only the lowest that stayed whole.", "F*, with the layer, moves an atom of the slab by about 1.75 Å, so it doesn't simply lie on the face as that was cut.", "The top, with the layer, moves an atom of the slab by about 0.82 Å, so it doesn't simply lie on the face as that was cut."]}, "run_times": ["a search for a fragment's layers with the learned potential PET-MAD (120 atoms): 4,439 s on 16 vCPUs (AMD EPYC).", "anneals by molecular dynamics, and relaxations with a learned potential, and not DFT (104 atoms): 102 s on one shared H100.", "relaxations with a learned potential, and not DFT (104 atoms): 1 s on one shared H100.", "rev-vdW-DF2 relaxation of a slab in our DFT code, 3 runs (104 atoms): 104 to 178 s each on 16 vCPUs (AMD EPYC, Intel Xeon).", "rev-vdW-DF2 single point on a slab in our DFT code, with a search for lower electronic states, 3 runs (104 to 111 atoms): 52 to 645 s each on 16 vCPUs (AMD EPYC, Intel Xeon).", "a search for a fragment's poses with the learned potential PET-MAD (103 atoms): 960 s on 16 vCPUs (AMD EPYC).", "a search for a step's saddles with the learned potential PET-MAD, 2 runs (103 to 111 atoms): 2,039 to 3,758 s each on 16 vCPUs (Intel Xeon).", "a search for a fragment's poses among spectators with the learned potential PET-MAD (111 atoms): 557 s on 16 vCPUs (Intel Xeon).", "rev-vdW-DF2 search for a saddle and its ends in our DFT code, with the learned potential PET-MAD choosing the steps (111 atoms): 19,961 s on 16 vCPUs (Intel Xeon).", "r²SCAN+rVV10 single point on a slab in our DFT code, with a search for lower electronic states, 2 runs (104 to 111 atoms): 228 to 794 s each on 16 vCPUs (AMD EPYC, Intel Xeon).", "optB88-vdW single point on a slab in our DFT code, with a search for lower electronic states, 2 runs (104 to 111 atoms): 65 to 203 s each on 16 vCPUs (AMD EPYC, Intel Xeon).", "RPBE single point on a slab in our DFT code, with a search for lower electronic states, 2 runs (104 to 111 atoms): 36 to 56 s each on 16 vCPUs (AMD EPYC, Intel Xeon).", "rev-vdW-DF2 force constants of an adsorbate by finite differences in our DFT code, 2 runs (111 atoms): 1,847 to 2,156 s each on 16 vCPUs (Intel Xeon)."]}